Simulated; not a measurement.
{"formula": "AuCl3", "space_group": "P2_1/c", "property": "the formation energy and the cohesive energy", "method": {"name": "the RPA on formation and cohesion, starting from the crystal as relaxed in r²SCAN+rVV10", "program": "VASP 6.6.1", "as_run": ["VASP calculated the energy by the RPA, with exact exchange, on r²SCAN's orbitals, for the structure that r²SCAN+rVV10 relaxed, and moved no atom."], "by_quantity": ["formation energy, cohesive energy: RPA"], "in_general": "Exact exchange plus correlation in the random-phase approximation (RPA), on r²SCAN's orbitals, for the relaxed crystal, its elements and most free atoms, without vibrations. It takes metals and magnets. In our tests it missed 41 measured formation enthalpies by 0.05 eV per atom on average, and r²SCAN by 0.07. Twelve light insulators' cohesive energies were 0.1 to 0.4 eV per atom below the measurements in Goldzak et al. (2022). VASP gives the exchange and correlation energies. In a second check, our DFT code repeats them for the crystal and most elements, but no free atom. Our own scripts combine and extrapolate runs with several cutoffs, k-meshes, boxes and frozen cores.", "caveats": ["The error is judged from the changes with the k-mesh and from tests against a second program. The cohesive energy's error also has an allowance for the free atoms, which is largest, and partly a guess, for an open d shell. Both errors leave out the RPA's own error.", "The RPA's orbitals, r²SCAN's and not PBEsol's, were chosen here partly because they matched measured energies and volumes slightly better, in tests that may have included this crystal."]}, "notes": ["VASP calculated the energy by the RPA, with exact exchange, on r²SCAN's orbitals, for the structure that r²SCAN+rVV10 relaxed, and moved no atom.", "The error is judged from the changes with the k-mesh and from tests against a second program. The cohesive energy's error also has an allowance for the free atoms, which is largest, and partly a guess, for an open d shell. Both errors leave out the RPA's own error. Between two forms of one formula the elements cancel, which usually leaves an error of 0.01 to 0.025 eV per atom. The calculations went as far as 12 k-points for AuCl₃, with reduced cutoffs on the finest mesh."], "values": {"formation_energy_by_the_RPA_in_eV_per_atom": -0.28, "cohesive_energy_by_the_RPA_in_eV_per_atom": 1.98}, "structure": {"cell": {"a": 6.447, "b": 10.945, "c": 6.273, "beta": 112.12}, "sites": [["Au", "4e", 0.0301, 0.0881, 0.239], ["Cl", "4e", 0.2112, 0.661, 0.1058], ["Cl", "4e", 0.2645, 0.0042, 0.0661], ["Cl", "4e", 0.3222, 0.1709, 0.53]], "relaxed_in": "r²SCAN+rVV10", "starting_structure": "a measured one from the Crystallography Open Database"}, "notes_on_the_results": {"notes": ["Formation energy by the RPA: −0.28 ± 0.03 eV per atom, from fcc Au (space group Fm-3m) and Cl₂ molecules, whose energies were found beforehand. Solid Au is as r²SCAN+rVV10 relaxed it.", "r²SCAN+rVV10 itself gives a formation energy of −0.455 eV per atom.", "Cohesive energy by the RPA: 1.98 ± 0.06 eV per atom, from free atoms, without zero-point motion. For comparison, it gives 3.29 for fcc Au and 1.16 for Cl₂ molecules, in eV per atom.", "r²SCAN+rVV10 itself gives a cohesive energy of 2.39 eV per atom. On the same structure as the RPA, exact exchange alone gives 0.6 eV per atom."], "on_the_method": {"uncertainty_of_the_calculation": {"formation energy": "0.03 eV per atom", "cohesive energy": "0.06 eV per atom"}}}, "run_times": {"this_calculation": ["Choice of k-meshes: 2 s on 4 vCPUs (AMD EPYC).", "VASP, r²SCAN ground state, 4 runs (16 atoms): from 61 s (4 k-points) to 11 min (6×6×6 k-mesh) on 16 vCPUs, summing to 14 min.", "VASP, RPA@r²SCAN total energy with its ground state (16 atoms, 4 k-points, 400 eV cutoff, all bands, 267 eV response cutoff): 3.4 h on 32 vCPUs (AMD EPYC).", "VASP, RPA@r²SCAN total energy at reduced cutoffs with its ground state, 3 runs (16 atoms, 320 eV cutoff, bands to 220 eV, 150 eV response cutoff): from 17 min (4 k-points) to 1.7 h (12 k-points) on 32 vCPUs (AMD EPYC), summing to 2.5 h.", "Together these used 192 vCPU-hours."]}}